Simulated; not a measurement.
{"material": "amorphous SiO₂/largely crystalline HfO₂ with an oxide layer of 75% Sn and 25% Li", "family": "dipole layers between amorphous silica and largely crystalline hafnia", "design": {"dopant": "Sn", "codopant": "Li", "share": 25}, "added_cations_1e14_per_cm2": {"Li": 1.81, "Sn": 5.44}, "method": "Learned potentials made this structure. NEP89 quenched the two films, and PET-MAD relaxed them, and then, with every mass set to 25 u, melted the middle of the stack at 5000 K, held it at 3200 K for 4.5 ps, cooled it to 1400 K in 9 ps and then to 100 K, and relaxed it. r²SCAN at 500 eV (PAW, Γ point, dipole correction) then relaxed it for up to 12 steps, towards 0.12 eV/Å. Atoms tagged 0 stayed where the potentials put them, and those tagged 2 moved as one body. The undoped stacks' and crystalline oxides' values were calculated beforehand in the DFT code, with the same PAW files. A threshold shift is the vacuum step of a blank, which is the same stack with a layer of HfO₂, less this stack's.", "check_against_measurements": "This method missed its check: for six elements, differences between mean shifts were 0.32 V off, where 0.25 was allowed and predicting no change gives 0.44. That supports a large change's direction, and not its size. The other quantities are unchecked. No measured shift was compared for Li. No measured shift was compared for Sn.", "limits": "There is no silicon channel, gate metal or fixed charge, and the layer was put at the interface by hand. The potentials have no explicit long-range electrostatics. PET-MAD's energies favour large dipoles more than r²SCAN's do, so it probably exaggerates differences between layers. The slab's free faces can set its gap. The melt's height is fixed by an assumed volume for each oxide, which the added thickness mostly repeats.", "note": "This is one small glass. Its step scatters from glass to glass by 0.6 to 1.2 V, depending on the layer, so only the mean of many is a prediction. A state's shares are as the DFT code divides it among the atoms, and another division would give other shares.", "zero_of_the_shifts": "The blank only adds HfO₂ to HfO₂, which should shift nothing, yet its vacuum step lies 0.26 ± 0.05 V from that of the stack with no layer, for an unknown cause. So the zero of these shifts is unsure by about that much, and those from the blank were mostly more negative than the measured ones.", "threshold_shift_of_all_cells_V": {"mean": -0.307, "standard_error": 0.076, "cells": 122, "mean_from_the_stack_with_no_layer": -0.059}, "r2SCAN": {"vacuum_step_hafnia_less_silica_eV": -0.58, "slab_gap_eV": 2.923, "highest_filled_state_shares": {"O": 0.95, "Si": 0.0, "Hf": 0.02, "Sn": 0.02, "Li": 0.0}, "lowest_empty_state_shares": {"O": 0.55, "Si": 0.04, "Hf": 0.03, "Sn": 0.37, "Li": 0.01}, "threshold_shift_V": -1.197, "largest_force_left_eV_per_angstrom": 0.109, "dopants": {"Li": {"effective_coordination_number": 2.81, "oxygen_bond_angstrom": 2.052, "share_of_its_oxygens_on_Si": 0.83, "share_of_its_oxygens_on_Hf": 0.17}, "Sn": {"effective_coordination_number": 4.93, "oxygen_bond_angstrom": 2.027, "share_of_its_oxygens_on_Si": 0.42, "share_of_its_oxygens_on_Hf": 0.54}}, "Si_O_Si_bridges": 36, "oxygens_on_one_Si": 24, "O_O_bonds": 0}, "structure_from_the_learned_potentials": {"cell_angstrom": [10.5, 10.5, 29.0], "elements": "O O Si O Si Si Si O O O O Si O O O O O O O Si O Si O Si O Si Si O O Si O Si O O O O O Si O O Si O Si Si O O Si O O O O Si Si O O O Si O Si O O O O O O O O Si O Si Si O O O O O Hf O O Hf Hf Hf O O Hf O O O O O Hf O O Hf Hf Hf Hf O O O O O Hf O Hf O O O Hf O O O O O O O Hf Hf Hf Hf Hf O Hf Hf O O O O O O Hf O O Hf O O O Hf O O Hf O O O Sn O O O O O O Sn Li O Sn O O O Sn O O Li Sn O Sn", "tags": "101011100100100101101010100100100100001110111010000001001110011101100010112121111111211222211212121111211221211222221111112121111111211112211111111111111111111111111", "positions_angstrom": [[3.529, 1.079, 9.748], [4.858, 1.587, 7.503], [4.831, 6.653, 9.412], [4.294, 5.002, 6.581], [0.579, 3.571, 11.68], [4.192, 1.025, 11.273], [4.06, 4.877, 17.744], [9.667, 4.363, 5.986], [8.791, 8.791, 8.129], [0.086, 1.933, 11.557], [9.619, 6.216, 7.649], [8.195, 3.984, 6.606], [6.008, 4.955, 11.551], [8.882, 0.385, 5.034], [7.023, 5.058, 6.25], [10.404, 4.341, 10.342], [2.601, 3.229, 5.77], [2.172, 3.687, 11.631], [10.21, 2.224, 9.071], [2.325, 1.642, 5.87], [1.083, 10.397, 10.324], [7.65, 1.052, 5.88], [8.517, 8.234, 14.468], [9.894, 7.629, 8.385], [5.472, 7.825, 10.298], [5.708, 5.776, 6.838], [1.197, 8.036, 6.11], [3.167, 8.024, 14.788], [0.794, 8.129, 7.707], [0.125, 5.529, 6.555], [10.003, 9.226, 12.4], [8.999, 10.402, 8.135], [2.305, 1.253, 7.474], [3.375, 3.883, 16.636], [0.942, 1.291, 5.128], [7.701, 0.554, 7.432], [5.988, 5.991, 8.426], [3.509, 1.893, 8.38], [3.04, 0.608, 12.307], [5.978, 7.386, 15.93], [7.511, 4.527, 11.789], [0.524, 9.231, 5.257], [5.744, 8.783, 11.572], [3.941, 2.574, 15.84], [4.92, 8.211, 12.838], [8.339, 3.732, 8.203], [3.502, 7.482, 13.243], [3.242, 3.494, 8.39], [4.696, 9.592, 6.946], [5.389, 7.23, 6.176], [7.774, 2.646, 5.827], [4.857, 0.524, 6.245], [4.173, 8.086, 6.854], [8.048, 3.425, 10.634], [3.883, 7.493, 8.348], [3.593, 0.827, 5.261], [9.259, 3.505, 9.53], [5.224, 1.986, 16.707], [7.15, 9.892, 17.974], [1.544, 5.079, 7.215], [6.196, 0.616, 5.347], [7.499, 0.603, 13.463], [5.333, 10.336, 11.235], [10.014, 7.48, 9.982], [0.556, 6.672, 5.489], [9.099, 0.199, 9.742], [3.896, 5.609, 10.166], [10.387, 0.167, 5.614], [2.803, 8.039, 5.993], [2.924, 4.26, 6.985], [10.434, 1.053, 10.206], [10.269, 0.291, 7.225], [4.991, 2.794, 20.738], [8.602, 1.038, 21.129], [6.114, 4.557, 22.142], [4.678, 2.775, 14.387], [1.84, 6.303, 23.119], [5.031, 6.318, 20.698], [2.66, 1.627, 15.688], [1.951, 6.493, 19.07], [4.054, 4.454, 11.774], [7.891, 7.097, 15.928], [5.61, 9.682, 17.704], [7.799, 6.355, 19.627], [9.525, 1.054, 22.896], [2.347, 8.055, 12.226], [10.239, 9.925, 16.109], [6.113, 1.056, 22.149], [8.311, 2.804, 23.243], [3.169, 8.055, 23.08], [7.002, 6.309, 21.524], [0.77, 6.671, 15.568], [9.183, 6.459, 17.524], [1.84, 9.8, 23.122], [4.096, 8.081, 21.255], [7.003, 2.805, 21.524], [1.697, 2.861, 19.136], [8.309, 6.298, 23.239], [10.271, 2.918, 19.682], [8.513, 4.474, 21.152], [10.33, 9.925, 19.366], [8.611, 8.151, 21.129], [9.527, 4.555, 22.884], [5.633, 4.539, 17.824], [6.898, 2.972, 17.567], [3.165, 1.052, 23.07], [0.088, 2.796, 22.18], [3.438, 6.352, 17.589], [7.003, 9.806, 21.527], [7.442, 2.581, 19.505], [2.532, 6.232, 21.148], [8.308, 9.8, 23.25], [0.087, 6.302, 22.183], [0.087, 9.8, 22.192], [6.112, 8.056, 22.151], [0.8, 4.55, 23.956], [4.112, 4.556, 21.256], [4.027, 1.032, 21.198], [4.634, 8.864, 16.124], [9.25, 4.898, 19.274], [1.902, 9.816, 18.937], [8.66, 3.949, 17.616], [9.525, 8.055, 22.892], [9.282, 8.007, 19.086], [3.167, 4.556, 23.068], [3.004, 8.2, 19.488], [0.887, 8.05, 18.016], [2.523, 9.878, 21.221], [8.71, 5.293, 15.183], [7.612, 9.785, 19.536], [1.314, 8.512, 15.882], [5.035, 9.823, 20.709], [0.8, 1.055, 23.966], [0.755, 1.272, 15.828], [7.341, 8.788, 11.772], [3.263, 4.444, 19.198], [10.492, 6.49, 19.755], [1.839, 2.801, 23.117], [0.798, 8.049, 23.964], [8.069, 8.656, 17.391], [9.246, 1.196, 19.193], [0.881, 4.72, 18.18], [0.692, 1.42, 17.893], [2.44, 2.93, 21.151], [9.164, 10.071, 14.144], [2.862, 1.138, 19.339], [4.895, 2.438, 11.56], [10.389, 4.072, 13.028], [7.526, 3.482, 13.051], [7.526, 2.649, 15.59], [5.252, 10.247, 14.976], [6.18, 1.453, 14.676], [7.032, 1.838, 11.8], [3.637, 5.887, 13.106], [9.039, 3.372, 14.336], [7.849, 0.853, 17.609], [2.729, 9.524, 17.018], [9.869, 1.441, 14.3], [8.927, 7.705, 11.614], [1.181, 9.987, 14.269], [8.45, 5.852, 11.936], [2.031, 9.651, 8.906], [10.368, 5.151, 16.423], [0.113, 3.294, 15.728], [1.542, 9.842, 12.31]]}, "structure_after_r2SCAN": {"cell_angstrom": [10.5, 10.5, 29.0], "elements": "O O Si O Si Si Si O O O O Si O O O O O O O Si O Si O Si O Si Si O O Si O Si O O O O O Si O O Si O Si Si O O Si O O O O Si Si O O O Si O Si O O O O O O O O Si O Si Si O O O O O Hf O O Hf Hf Hf O O Hf O O O O O Hf O O Hf Hf Hf Hf O O O O O Hf O Hf O O O Hf O O O O O O O Hf Hf Hf Hf Hf O Hf Hf O O O O O O Hf O O Hf O O O Hf O O Hf O O O Sn O O O O O O Sn Li O Sn O O O Sn O O Li Sn O Sn", "tags": "101011100100100101101010100100100100001110111010000001001110011101100010112121111111211222211212121111211221211222221111112121111111211112211111111111111111111111111", "positions_angstrom": [[3.581, 1.115, 9.751], [4.858, 1.587, 7.503], [4.856, 6.681, 9.414], [4.294, 5.002, 6.581], [0.694, 3.637, 11.586], [4.301, 1.082, 11.24], [4.251, 5.107, 17.602], [9.667, 4.363, 5.986], [8.791, 8.791, 8.129], [0.182, 2.003, 11.482], [9.619, 6.216, 7.649], [8.195, 3.984, 6.606], [6.098, 5.043, 11.503], [8.882, 0.385, 5.034], [7.023, 5.058, 6.25], [10.509, 4.389, 10.243], [2.601, 3.229, 5.77], [2.288, 3.727, 11.571], [10.26, 2.263, 9.01], [2.325, 1.642, 5.87], [1.16, 10.455, 10.253], [7.65, 1.052, 5.88], [8.694, 8.338, 14.298], [9.894, 7.629, 8.385], [5.524, 7.878, 10.242], [5.708, 5.776, 6.838], [1.197, 8.036, 6.11], [3.316, 8.146, 14.725], [0.794, 8.129, 7.707], [0.125, 5.529, 6.555], [10.132, 9.378, 12.329], [8.999, 10.402, 8.135], [2.305, 1.253, 7.474], [3.559, 4.118, 16.494], [0.942, 1.291, 5.128], [7.701, 0.554, 7.432], [5.988, 5.991, 8.426], [3.509, 1.893, 8.38], [3.152, 0.695, 12.286], [6.163, 7.557, 15.808], [7.598, 4.624, 11.762], [0.524, 9.231, 5.257], [5.842, 8.837, 11.502], [4.104, 2.798, 15.709], [5.061, 8.259, 12.791], [8.339, 3.732, 8.203], [3.632, 7.559, 13.199], [3.242, 3.494, 8.39], [4.696, 9.592, 6.946], [5.389, 7.23, 6.176], [7.774, 2.646, 5.827], [4.857, 0.524, 6.245], [4.173, 8.086, 6.854], [8.149, 3.507, 10.627], [3.883, 7.493, 8.348], [3.593, 0.827, 5.261], [9.326, 3.547, 9.491], [5.383, 2.194, 16.571], [7.328, 10.064, 17.849], [1.544, 5.079, 7.215], [6.196, 0.616, 5.347], [7.641, 0.697, 13.418], [5.415, 10.382, 11.174], [10.026, 7.512, 9.983], [0.556, 6.672, 5.489], [9.15, 0.246, 9.727], [3.936, 5.647, 10.197], [10.387, 0.167, 5.614], [2.803, 8.039, 5.993], [2.924, 4.26, 6.985], [10.502, 1.099, 10.149], [10.269, 0.291, 7.225], [5.193, 3.028, 20.613], [8.806, 1.249, 20.996], [6.318, 4.787, 22.014], [4.839, 2.985, 14.25], [2.043, 6.534, 22.99], [5.237, 6.552, 20.567], [2.828, 1.848, 15.57], [2.152, 6.712, 18.957], [4.161, 4.5, 11.798], [8.062, 7.252, 15.813], [5.789, 9.838, 17.587], [8.009, 6.572, 19.501], [9.728, 1.285, 22.768], [2.48, 8.127, 12.172], [10.371, 10.092, 16.001], [6.316, 1.287, 22.021], [8.514, 3.035, 23.115], [3.373, 8.285, 22.952], [7.206, 6.54, 21.395], [0.919, 6.848, 15.431], [9.378, 6.63, 17.405], [2.043, 10.031, 22.994], [4.3, 8.316, 21.127], [7.207, 3.036, 21.396], [1.9, 3.071, 19.019], [8.512, 6.529, 23.111], [10.479, 3.112, 19.561], [8.713, 4.691, 21.02], [10.518, 10.137, 19.251], [8.817, 8.367, 21.004], [9.73, 4.785, 22.755], [5.82, 4.74, 17.694], [7.075, 3.164, 17.452], [3.369, 1.283, 22.941], [0.292, 3.027, 22.052], [3.642, 6.589, 17.45], [7.207, 10.037, 21.399], [7.626, 2.766, 19.38], [2.738, 6.446, 21.018], [8.512, 10.031, 23.121], [0.291, 6.533, 22.055], [0.29, 10.031, 22.064], [6.316, 8.287, 22.022], [1.003, 4.78, 23.828], [4.318, 4.792, 21.134], [4.234, 1.264, 21.077], [4.796, 9.022, 16.03], [9.453, 5.107, 19.143], [2.091, 10.048, 18.819], [8.851, 4.109, 17.507], [9.728, 8.285, 22.764], [9.483, 8.208, 18.952], [3.371, 4.787, 22.94], [3.18, 8.42, 19.368], [1.06, 8.262, 17.895], [2.731, 10.116, 21.093], [8.873, 5.442, 15.078], [7.804, 9.968, 19.404], [1.481, 8.676, 15.789], [5.241, 10.054, 20.58], [1.003, 1.285, 23.837], [0.933, 1.451, 15.72], [7.441, 8.863, 11.643], [3.462, 4.671, 19.055], [10.698, 6.691, 19.633], [2.042, 3.032, 22.988], [1.002, 8.28, 23.836], [8.248, 8.831, 17.255], [9.437, 1.406, 19.056], [1.077, 4.918, 18.047], [0.881, 1.592, 17.775], [2.642, 3.157, 21.015], [9.325, 10.221, 14.097], [3.068, 1.357, 19.199], [5.028, 2.484, 11.511], [10.514, 4.183, 12.921], [7.624, 3.582, 13.019], [7.691, 2.792, 15.498], [5.37, 10.425, 14.877], [6.318, 1.624, 14.582], [7.157, 1.936, 11.715], [3.748, 5.955, 13.112], [9.186, 3.52, 14.252], [8.008, 1.031, 17.481], [2.897, 9.719, 16.898], [10.017, 1.599, 14.211], [9.039, 7.798, 11.678], [1.346, 10.125, 14.184], [8.533, 5.943, 11.94], [2.0, 9.609, 8.827], [10.553, 5.32, 16.297], [0.292, 3.457, 15.616], [1.676, 9.917, 12.234]]}, "run_times": ["melt and quench of 2 cells with the learned potential PET-MAD, 64 runs (165 atoms): 2,043 to 7,352 s each on 4 vCPUs (AMD EPYC, Intel Xeon).", "r²SCAN relaxation, 126 runs (165 atoms): 115 to 735 s each on 16 vCPUs (AMD EPYC, Intel Xeon).", "HSE06 single point, 3 runs (165 atoms): 440 to 572 s each on 16 vCPUs (AMD EPYC)."]}